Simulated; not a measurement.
{"formula": "Li3Hg2Tl", "space_group": "P4/mmm", "property": "electric field gradients and quadrupole couplings", "method": {"name": "r²SCAN", "program": "dft", "known_error": "These runs use's own PAW data, which differ from the ground state's."}, "notes": ["The gradients are for atoms at rest. Vzz is the tensor's principal value of largest size. A coupling is the size of eQVzz/h, for the isotope's tabulated quadrupole moment Q (Stone, IAEA, INDC(NDS)-0833, 2021). A site's number counts its element's sites in the structure's order.", "Spin–orbit coupling is left out, which can move the gradients at and beside Hg and Tl. In our tests it moved some heavy elements' by next to nothing, and Bi's in Bi₂Se₃ by over half.", "We haven't compared a gradient at Hg with measurement, so the known error doesn't cover it."], "caution": "Some of these results are doubtful; see the notes after them.", "values": {"sites": {"Li1": {"Vzz_1e21_V_per_m2": -0.01}, "Li2": {"Vzz_1e21_V_per_m2": 0.01}, "Hg": {"Vzz_1e21_V_per_m2": 0.97, "asymmetry": 0.0, "Vzz_axis": "along c", "isotope": "201Hg", "quadrupole_coupling_size_MHz": 9.11, "highest_NQR_line_MHz": 4.55}, "Tl": {"Vzz_1e21_V_per_m2": null}}}, "structure": {"cell": {"a": 3.338, "c": 10.099}, "sites": [["Li", "1a", 0, 0, 0], ["Li", "2g", 0, 0, 0.3186], ["Hg", "2h", 0.5, 0.5, 0.161], ["Tl", "1d", 0.5, 0.5, 0.5]], "relaxed_in": "r²SCAN", "starting_structure": "a calculated one from the Open Quantum Materials Database"}, "ground_state": {"method": "r²SCAN", "program": "dft", "energy_above_hull_meV_per_atom": 0, "magnetic_order": "none"}, "notes_on_the_results": {"notes": ["In 10²¹ V/m², Vzz comes out as −1.82 (asymmetry 0.00) at Tl. That isn't given as a value, since it changes much with the k-points.", "At Hg, a coarser mesh of k-points changes the gradient by 9%.", "At Li1 and Li2, a coarser mesh of k-points may change the gradient by up to a quarter, or by 0.04 × 10²¹ V/m² where it is small.", "At Li1 the asymmetry comes out as 0.00, and 7Li's coupling and highest NQR line as 0.0082 and 0.0041 MHz. Only Vzz is given as a value, and it shows only that the gradient is near zero, since in a metal so small a one may be mostly the k-mesh's noise.", "At Li2 the asymmetry comes out as 0.00, and 7Li's coupling and highest NQR line as 0.0061 and 0.003 MHz. Only Vzz is given as a value, and it shows only that the gradient is near zero, since in a metal so small a one may be mostly the k-mesh's noise."]}, "run_times": {"this_property": ["r²SCAN single point with electric field gradients (6 atoms, 3,468 k-points): 47 s on 4 vCPUs (Intel Xeon).", "r²SCAN single point with electric field gradients on a coarser k-mesh as a check (6 atoms, 1,600 k-points): 42 s on 4 vCPUs (Intel Xeon).", "Together these used 5.9 vCPU-minutes."]}}